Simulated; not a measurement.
{"property": "capture of carriers at a defect's level", "host": "cubic BN", "formula": "BN", "space_group": "F-43m", "defect": "Cu on a site of B", "symbol": "Cu_B", "level": "(0/-1)", "series": ["Capture at the levels of Cu_B in cubic BN", "Capture at the (0/-1) level of Cu_B in cubic BN, alone and with a neighbouring defect", "Capture at the (0/-1) level of defects on a site of B in cubic BN", "Capture at the (0/-1) level of Cu on a cation's site, in several hosts"], "method": "Every value is calculated by DFT, and not measured, in our plane-wave PAW DFT code. Each is under its method's name: the screened hybrid HSE06; DD-r²SCAN, which is r²SCAN with a share of 1/ε∞ = 0.224 of unscreened exact exchange; the middle-range hybrid HISS; or plain r²SCAN, whose gap is too narrow. The cell has 216 sites, on r²SCAN's lattice, with one mean-value k-point and smooth cutoffs centred on 480 eV (HSE06 and HISS) and 510 eV (DD-r²SCAN and r²SCAN). Each charge's start came from a search of many sites, shapes and spins in r²SCAN and HSE06. HSE06 relaxed those starts. To find two states that a downhill path joins, one charge's structure is then given the other charge and relaxed. Each method relaxed both states at those spins, and followed each along the line through the minima, with closed shells kept unpolarised. Lower electronic states were searched for at both minima's structures, and not at the other points. The points take a looser SCF tolerance than the default, which moved a test's energy by under 0.2 meV. Where the carrier leaves its orbital on the defect, the difference of the two curves is extended as a straight line. Levels have Kumagai and Oba's correction (Phys. Rev. B 89, 195205), and count from that method's own band edges. The ions beyond the cell are added, as a second vibration that a point charge displaces, to the relaxation energies, Huang–Rhys factors, light, barriers and cross-sections. Cross-sections follow Alkauskas, Yan and Van de Walle (Phys. Rev. B 90, 075202), on each method's anharmonic curves. All take HSE06's electron–phonon coupling with the bands within 26 meV of the edge, uncorrected for the cell's charge, and a point charge's Sommerfeld factor at HSE06's harmonic mean mass. That analysis is by our own code. There is no spin–orbit coupling, dispersion term, vibrational entropy or narrowing of the gap by vibrations.", "lab_check": {"result": "This kind missed most of the marks that were set before it was compared with measurements. Only its levels passed. The figures are HSE06's, mostly for Si, Ge and GaN, and no gate oxide or silicon nitride was checked.", "levels": "Passed in HSE06 and DD-r²SCAN, and missed in the other two. 55 of 57 were found, and missed by 0.13 eV on average (10% of the gap), and by up to 0.67. DD-r²SCAN's missed by 0.13, HISS's by 0.18 and r²SCAN's by 0.28. Differences within a host missed by 0.14 eV, which is 90% of their mean size, though those over 0.2 eV had the right sign in 93% of pairs. The only three in oxides (Ga₂O₃ and ZnO) were all about 0.4 eV too shallow (34 to 71% of their depth). HSE06's gaps of GaN and AlN are 8% too narrow, and the other hybrids' 5 to 16% too wide. Oxides' gaps may be further off.", "relaxation_energies": "Missed. 20 were too large by 0.17 eV on average (53% of the measured mean), as an offset and not a factor, and the other hybrids' were larger still. In GaN about 0.07 eV of that comes from how the measured ones are defined. Changes within a host were good to 28%, and those over 0.1 eV had the right sign in 96% of pairs. Ten phonon energies were 37% too low, largely as they leave out the ions beyond the cell.", "light": "Missed. All 16 energies were too low, by 0.45 eV on average (17%; DD-r²SCAN's missed by 12% and HISS's by 11%) and by up to 1.3 in ZnO, though changes over 0.2 eV within a host all had the right sign. Ten widths in GaN were within 11% on average, but their order was unreliable.", "cross_sections": "Missed badly. 30 of 44 got a value. The 16 that release under three times their relaxation energy were off by a median factor of 10, and by up to 10⁵. The other 14 were off by a median factor of about 6,000, and by up to 10¹⁰ or more, nearly all too low, as were all 7 at attractive centres.", "barriers": "Missed. The cross-sections' own had a value for only 11, which missed by 0.02 eV on average, or as much as their size. Of the 16 classical barriers on the curves, 8 were under 0.1 eV, and the rest were 0.12 to 2.3 eV. So a high barrier or a small cross-section here doesn't show that the real capture is slow."}, "known_error": "A random sample, of 69 levels of 25 defects, was repeated in HSE06 in a cell about twice as large, at one k-point. In gaps over 2 eV the levels moved by 0.3% of the gap on average, the relaxation energies by 1.5% of their mean and the barriers by 5% of theirs. In narrower gaps those were 1.3%, 7% and 27%, the last mostly in a few cases. Cross-sections typically moved under twofold, but at worst by over 10⁵ (in Ge). By the later, fuller set of those repeats, about one in nine distances between the minima, and one in seven Huang–Rhys factors, moved by 10% or more. Searching 26 crossings in all coordinates changed their barriers by about 20% of their mean, and lowered 5 by over 0.1 eV. In a small cell, VASP's HSE06 repeated 172 sums of the two relaxation energies to 0.3% of their mean in the wider gaps, and to 0.5% in the narrower. In one more it ended in another electronic state, and was 55% higher. A barrier that rests on an extended curve is rough. Searching 47 defects again, with three times the random moves, found a state that was over 0.1 eV lower at 5 of their 154 stable charges (3%), all in oxides.", "definitions": "Q is the mass-weighted distance along the straight line from the higher charge's minimum (x = 0) to the lower's (x = 1). A charge's relaxation energy is its energy at the other's structure above its own minimum. Its phonon energy is from the cell's curvature along Q about that minimum, and its Huang–Rhys factor counts the phonons in its relaxation. A barrier on the curves is the least classical energy at which the two states meet, with the carrier at its band's edge. Tunnelling or a crossing off the line can make a real activation energy far lower, and a repulsive centre's field adds to it. Marcus's is (released − λ)²/4λ, for the mean relaxation energy λ, where the two are within twofold. A capture is inverted if it releases more than the final charge's relaxation energy. Light's energies are vertical ones, between the level and that band's edge. They're given where they lie in the gap and both charges keep the carrier on the defect, and don't show that it glows. A width is at half height, for a Gaussian. It takes one vibration along the line for all those in the cell, and so is narrower than they would give wherever soft and stiff ones both take part. A cross-section is for direct capture by many phonons alone, into one final structure, and is the coefficient over √(3kT/m), with the density-of-states mass. It leaves out capture through excited or hydrogen-like states, other vibrations, Auger capture and light, so a real one can be far larger. The carrier is taken to be in its band, though many oxides trap holes by themselves. A host's atom between the sites, with an empty site beside it, has sometimes just swung aside by about 1 Å, with its bonds whole. A small v is a vacancy.", "notes_with_values_in_HSE06_unless_they_name_another_method": ["Some of these results are doubtful; see the notes after them."], "band_gap_eV": {"HSE06": 5.79, "DD-r²SCAN": 6.68, "HISS": 6.65, "r²SCAN": 5.0}, "level_above_valence_band_eV": {"HSE06": 1.86, "DD-r²SCAN": 2.22, "HISS": 2.06, "r²SCAN": 1.61}, "distance_between_the_minima_u½Å": {"HSE06": 0.78, "DD-r²SCAN": 0.77, "HISS": 0.73, "r²SCAN": 0.76}, "longest_move_of_an_atom_Å": {"HSE06": 0.07, "DD-r²SCAN": 0.07, "HISS": 0.07, "r²SCAN": 0.07}, "part_of_each_relaxation_energy_from_ions_beyond_the_cell_eV": 0.15, "states": [{"charge": 0, "net_spin_μB": 2, "structure_in_HSE06": "One Cu lies on a 4-fold site of B, with 4 N at 1.78 to 1.81 Å.", "relaxation_energy_eV": {"HSE06": 0.38, "DD-r²SCAN": 0.4, "HISS": 0.41, "r²SCAN": 0.34}, "phonon_energy_meV": {"HSE06": 59, "DD-r²SCAN": 64, "HISS": 67, "r²SCAN": 59}, "Huang_Rhys_factor": {"HSE06": 4.8, "DD-r²SCAN": 4.8, "HISS": 4.8, "r²SCAN": 4.2}}, {"charge": -1, "net_spin_μB": 1, "structure_in_HSE06": "One Cu lies on a 4-fold site of B, with 4 N at 1.81 to 1.82 Å.", "relaxation_energy_eV": {"HSE06": 0.41, "DD-r²SCAN": 0.45, "HISS": 0.45, "r²SCAN": 0.39}, "phonon_energy_meV": {"HSE06": 61, "DD-r²SCAN": 67, "HISS": 71, "r²SCAN": 60}, "Huang_Rhys_factor": {"HSE06": 5.2, "DD-r²SCAN": 5.4, "HISS": 5.1, "r²SCAN": 4.9}}], "electron_capture": {"reaction": "Cu_B(0) + e⁻ → Cu_B(-1)", "centre": "neutral", "energy_released_eV": {"HSE06": 3.93, "DD-r²SCAN": 4.46, "HISS": 4.6, "r²SCAN": 3.38}, "barrier_rests_on_an_extended_curve_in": "HSE06, DD-r²SCAN, HISS and r²SCAN", "barrier_on_the_curves_eV": {"HSE06": "over 2.5", "DD-r²SCAN": "over 2.5", "HISS": "over 2.5", "r²SCAN": "over 2.5"}, "Marcus's_barrier_eV": {"HSE06": "over 2.5", "DD-r²SCAN": "over 2.5", "HISS": "over 2.5", "r²SCAN": "over 2.5"}, "emitted_light_eV": {"HSE06": 3.52, "DD-r²SCAN": 4.01, "HISS": 4.15, "r²SCAN": 3.0}, "its_width_at_0_K_eV": {"HSE06": 0.47, "r²SCAN": 0.46}, "absorbed_light_that_frees_the_carrier_eV": {"HSE06": 4.31, "DD-r²SCAN": 4.86, "HISS": 5.0, "r²SCAN": 3.72}, "doubts_on_the_cross_section": "In HSE06 the capture releases over three times its relaxation energy, where one vibration gives far too little, and other routes usually take over.", "direct_multiphonon_cross_section_at_300_K_cm²": {"HSE06": "under 1e-24", "DD-r²SCAN": "under 1e-24", "HISS": "under 1e-24", "r²SCAN": "under 1e-24"}, "in_HSE06": {"coupling_eV_per_u½Å": 0.021, "coupling_taken_at": "Cu_B(0)", "Sommerfeld_factor_at_300_K": 1.0}}, "hole_capture": {"reaction": "Cu_B(-1) + h⁺ → Cu_B(0)", "centre": "attractive", "energy_released_eV": {"HSE06": 1.86, "DD-r²SCAN": 2.22, "HISS": 2.06, "r²SCAN": 1.61}, "barrier_rests_on_an_extended_curve_in": "HSE06, DD-r²SCAN, HISS and r²SCAN", "Marcus's_barrier_eV": {"HSE06": 1.36, "DD-r²SCAN": 1.89, "HISS": 1.55, "r²SCAN": 1.07}, "emitted_light_eV": {"HSE06": 1.48, "DD-r²SCAN": 1.82, "HISS": 1.65, "r²SCAN": 1.27}, "absorbed_light_that_frees_the_carrier_eV": {"HSE06": 2.27, "DD-r²SCAN": 2.67, "HISS": 2.5, "r²SCAN": 2.0}, "doubts_on_the_cross_section": "In HSE06 the capture releases over three times its relaxation energy, where one vibration gives far too little, and other routes usually take over. An attractive centre often captures much faster through its hydrogen-like states.", "direct_multiphonon_cross_section_at_300_K_cm²": {"HSE06": 1.7e-19, "DD-r²SCAN": 2.8e-21, "HISS": 3.3e-20, "r²SCAN": 2.1e-18}, "its_range_among_the_hybrids_in_decades": 1.8, "in_HSE06": {"coupling_eV_per_u½Å": 0.033, "coupling_taken_at": "Cu_B(0)", "Sommerfeld_factor_at_300_K": 16.0, "coefficient_at_300_K_cm³_per_s": 2e-12, "cross_section_cm²": {"150 K": 2.3e-19, "450 K": 2.1e-19}, "its_activation_energy_near_300_K_eV": 0.0}}, "agreement_between_methods": {"the_level_lies": {"in the gap's lower half": "HSE06, DD-r²SCAN, HISS and r²SCAN"}, "the_lower_barrier_on_the_curves_is": {"the hole's": "HSE06, DD-r²SCAN, HISS and r²SCAN"}, "the_electron's_capture_is": {"inverted": "HSE06, DD-r²SCAN, HISS and r²SCAN"}, "the_hole's_capture_is": {"inverted": "HSE06, DD-r²SCAN, HISS and r²SCAN"}, "range_of_λ_among_the_hybrids_as_percent_of_its_mean": 8}, "atoms_in_HSE06": {"orbital_that_takes_the_carrier": "By Löwdin's projections at x = 0.5 and one k-point, which can make like atoms differ, it has 37% on Cu1 (mostly d), 26% on N3 (mostly p) and 17% on N4 (mostly p), and 2% on the half of the atoms that is furthest from the defect.", "bonds_and_near_distances_that_change_most_Å_from_0_to_-1": ["N3–N4 2.88 → 3.00", "B2–N3 1.536 → 1.486", "N4–B1 1.536 → 1.489", "N1–Cu1 1.785 → 1.814", "N2–Cu1 1.785 → 1.814", "B3–N3 1.531 → 1.505", "B4–N3 1.530 → 1.505"], "columns": "atom | place at x = 0, in Å from the defect's middle | move to x = 1, in Å | moments at x = 0 and 1, in μB | Bader charges likewise", "nearest_atoms": ["Cu1 | 0.00 0.00 0.00 | -0.07 0.00 0.00 | 0.83 0.61 | 1.07 0.96", "N1 | 0.94 -1.07 -1.07 | 0.01 0.02 0.01 | 0.12 0.06 | -2.08 -2.15", "N2 | 0.94 1.07 1.07 | 0.01 -0.01 -0.02 | 0.11 0.06 | -2.08 -2.15", "N3 | -1.10 -1.02 1.02 | 0.00 -0.04 0.04 | 0.26 0.04 | -1.93 -2.17", "N4 | -1.10 1.02 -1.02 | 0.01 0.04 -0.04 | 0.27 0.09 | -1.93 -2.12", "B1 | -0.08 1.83 -1.83 | -0.01 0.01 -0.01 | 0.01 0.00 | 2.24 2.25", "B2 | -0.08 -1.83 1.83 | -0.02 -0.01 0.01 | 0.01 0.00 | 2.24 2.25", "B3 | -1.91 0.00 1.83 | 0.01 -0.03 0.00 | 0.01 0.00 | 2.24 2.24", "B4 | -1.91 -1.83 0.00 | 0.01 0.00 0.03 | 0.01 0.00 | 2.24 2.24"]}, "curves_in_HSE06": {"columns": "x | Q in u½Å | the cell's energy in eV above its own minimum, of Cu_B(0) | of Cu_B(-1). Brackets mark a point that the curve leaves out, as one charge's electrons are changing their state there or before it, and a dash one that wasn't obtained.", "points": ["-3.25 | -2.54 | 2.593 | –", "-2.37 | -1.85 | 1.395 | –", "-1.54 | -1.20 | 0.596 | –", "-0.74 | -0.57 | 0.138 | (0.753)", "0.00 | 0.00 | 0.000 | 0.261", "0.25 | 0.20 | 0.016 | 0.148", "0.50 | 0.39 | 0.065 | 0.066", "0.75 | 0.59 | 0.146 | 0.017", "1.00 | 0.78 | (0.227) | 0.000", "1.73 | 1.35 | (0.507) | 0.145", "2.47 | 1.93 | (1.115) | 0.609", "3.21 | 2.51 | (2.059) | 1.410", "3.98 | 3.11 | (3.400) | 2.612"]}, "host_crystal": {"primitive_cell_Å": ["1.8049 -1.8049 0.0000", "-1.8049 0.0000 -1.8049", "1.8049 1.8049 0.0000"], "supercell_matrix": [[-3, 0, 3], [-3, 0, -3], [-3, -6, -3]], "nearest_image_Å": 10.8, "means_over_directions_in_r²SCAN": {"optical_permittivity": 4.46, "static_permittivity": 6.93, "mean_longitudinal_optical_phonon_meV": 161}, "masses_of_one_band_and_valley_in_HSE06": {"electron": {"density_of_states": 0.41, "harmonic_mean": 0.37}, "hole": {"density_of_states": 1.0, "harmonic_mean": 0.49}}}, "notes_on_the_results": {"notes_with_values_in_HSE06_unless_they_name_another_method": ["This Cu_B(0) lies 0.03 eV above the lowest that was found at that charge. The level between the two charges' lowest states is at 1.88 eV from the valence band's edge.", "In HSE06, DD-r²SCAN, HISS and r²SCAN the carrier changes its orbital on the defect between the minima. The curves keep to one orbital, so barriers beyond that change are less sure."]}, "run_times": ["HSE06 relaxation and search for lower electronic states in our DFT code, 3 runs (216 atoms): 31 to 58 s each on one H100.", "HSE06 in our DFT code: both charges' relaxations, the points of both curves, and the searches for lower electronic states (216 atoms): 275 s on one H100.", "HSE06 relaxation of the perfect supercell, and band edges in the primitive cell, in our DFT code (216 atoms): 10 s on one H100.", "HSE06 electron–phonon couplings with the band edges in our DFT code (216 atoms): 107 s on one H100.", "DD-r²SCAN in our DFT code: both charges' relaxations, the points of both curves, and the searches for lower electronic states (216 atoms): 374 s on one H100.", "DD-r²SCAN relaxation of the perfect supercell, and band edges in the primitive cell, in our DFT code (216 atoms): 12 s on one H100.", "HISS in our DFT code: both charges' relaxations, the points of both curves, and the searches for lower electronic states (216 atoms): 331 s on one H100.", "HISS relaxation of the perfect supercell, and band edges in the primitive cell, in our DFT code (216 atoms): 22 s on one H100.", "r²SCAN in our DFT code: both charges' relaxations, the points of both curves, and the searches for lower electronic states (216 atoms): 746 s on 32 vCPUs (AMD EPYC 9755).", "r²SCAN relaxation of the perfect supercell, and band edges in the primitive cell, in our DFT code (216 atoms): 12 s on 32 vCPUs (AMD EPYC 9755)."]}